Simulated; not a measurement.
{"formula": "Fe5Si", "space_group": "P-3m1", "property": "relaxed structure and formation energy", "method": {"name": "r²SCAN", "program": "dft", "known_error": "On magnetic metals in our tests, it missed measured formation enthalpies by 0.08 eV per atom and volumes by 2% on average. Its competing phases and elements may have used one too. Put on one zero, their energies agreed within 0.13 meV per atom in nine of ten, but about one magnetic run in fifty ended in another state."}, "notes": ["A learned potential took the relaxation's first steps, and DFT finished it. No distortion of lower symmetry was looked for, except any that an order of spins or orbitals brings, so the crystal may be unstable against one.", "The hull is built from a list of measured and predicted phases of these elements, in the same method. Most of those were relaxed by a learned potential and then loosely by DFT, which in a few left the potential's cell as it was.", "In our tests the cohesive energies of 22 transition metals missed by 0.4 eV per atom on average, and a compound carries its elements' errors in proportion.", "The states at the Fermi level are averaged over about 0.1 eV.", "A label such as Fe1 counts that element's sites, in the structure's order.", "The formation energy is relative to ferromagnetic bcc Fe and diamond Si.", "Our list of phases has no other structure of this formula, so none was compared.", "r²SCAN puts the magnetic metals Cr, Fe and Co too low in energy beside many of their compounds, so one that has been made can seem unstable, most of all where that element is among its competing phases. In our tests, the formation energies of CoSb, Co₂P, Zr₂Co, HfCo₂, FeGe, FeSi and Cr₃Si lay about 0.1 to 0.2 eV per atom above measured ones, but those of Pt's alloys with Cr or Fe (CrPt₃, FePt, FePt₃ and Fe₃Pt) lay about as far below.", "r²SCAN can give a metal moments that are too large, or that the real one lacks, and can choose the wrong order."], "structure": {"cell": {"a": 4.006, "c": 4.949}, "sites": [["Fe", "1a", 0, 0, 0], ["Fe", "2d", "1/3", "2/3", 0.1762], ["Fe", "2d", "1/3", "2/3", 0.6751], ["Si", "1b", 0, 0, 0.5]], "relaxed_in": "r²SCAN", "before_relaxation": {"source": "a calculated one from the Alexandria database", "space_group": "P-3m1", "cell": {"a": 3.981, "c": 4.891}, "sites": [["Fe", "1a", 0, 0, 0], ["Fe", "2d", "1/3", "2/3", 0.1681], ["Fe", "2d", "1/3", "2/3", 0.6665], ["Si", "1b", 0, 0, 0.5]]}}, "values": {"formation_energy_eV_per_atom": -0.156, "energy_above_hull_meV_per_atom": 1, "cohesive_energy_eV_per_atom": 4.82, "band_gap_eV": 0.0, "states_at_fermi_level_per_eV_per_atom": 0.64, "unenhanced_sommerfeld_coefficient_mJ_per_K2_per_mol_of_atoms": 1.51, "density_g_per_cm3": 7.42, "volume_Å3_per_atom": 11.46, "magnetic_order": "ferromagnetic", "kind_of_order_is_decided_in_this_method": true, "net_moment_μB_per_formula_unit": 12.48, "dimensions_of_bonding": 3, "is_polar": false, "nearest_neighbours_Å": {"Fe–Fe": 2.43, "Fe–Si": 2.47}, "neighbours": {"Fe1": "12 Fe (6 at 2.47 and 6 at 2.82 Å) and 2 Si at 2.47 Å", "Fe2": "11 Fe (8 at 2.43 to 2.48 and 3 at 2.90 Å) and 3 Si at 2.81 Å", "Fe3": "11 Fe (5 at 2.43 to 2.48 and 6 at 2.82 to 2.89 Å) and 3 Si at 2.47 Å", "Si": "14 Fe (8 at 2.47 and 6 at 2.81 Å)"}, "lowest_mixture_of_other_formulas": [{"formula": "Fe13Si2", "space_group": "C2/m", "share_of_atoms": 0.714, "formation_energy_eV_per_atom": -0.133, "structure_is_by_analogy": true}, {"formula": "Fe3Si", "space_group": "Pm-3n", "share_of_atoms": 0.286, "formation_energy_eV_per_atom": -0.217, "structure_is_from": "our own calculations"}], "energy_above_that_mixture_meV_per_atom": 1}, "notes_on_the_results": {"notes": ["The Fe₃Si in the mixture lies 15 meV per atom below a measured form, which is in space group Fm-3m (COD 9015475).", "The relaxed crystal is itself among the listed phases, one from Alexandria."]}, "run_times": {"relaxation_and_ground_state": ["The learned potential PET-OMat, first guess at the structure, which DFT may not use (6 atoms): 10 s on 4 vCPUs (AMD EPYC).", "r²SCAN single point, 15 runs: from 6 s (6 atoms, 144 k-points, spin-polarised) to 19 s (6 atoms, 800 k-points, spin-polarised, light settings) on 4 vCPUs (AMD EPYC), summing to 2.9 min.", "r²SCAN single point, 10 runs (spin-polarised): from 7 s (12 atoms, 432 k-points, light settings) to 27 s (24 atoms, 288 k-points, light settings) on 16 vCPUs (AMD EPYC), summing to 1.8 min.", "r²SCAN relaxation (6 atoms, 800 k-points, spin-polarised, 6 steps): 20 s on 4 vCPUs (Intel Xeon 6975P-C).", "r²SCAN relaxation, 2 runs (12 atoms, spin-polarised): 8 s (243 k-points, 6 steps) and 28 s (280 k-points, 9 steps) on 16 vCPUs (AMD EPYC).", "r²SCAN single point (12 atoms, 400 k-points, spin-polarised, light settings): 3.4 min on 4 vCPUs (AMD EPYC).", "r²SCAN single point with band energies (6 atoms, 1,152 k-points, bands at 359 k-points, spin-polarised): 31 s on 4 vCPUs (Intel Xeon 6975P-C).", "Together these used 67 vCPU-minutes."]}}